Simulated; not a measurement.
{"formula": "Au4InSnBi2", "space_group": "Imma", "property": "plasma frequency and Fermi velocity", "method": {"name": "r²SCAN", "program": "The DFT code and BoltzTraP2 26.3.1", "known_error": "In our tests on 28 metals, its plasma frequencies missed the measured ones by 13% in the median and were mostly too high, most of all in the magnets Fe and FeSn, at 1.7 and 2.6 times the measured."}, "notes": ["BoltzTraP2 interpolated the bands from 13824 irreducible k-points. The sums over the Fermi surface are at 300 K, without spin–orbit coupling. The plasma frequency is Drude's, unscreened. All electrons are taken to have one mean free path λ, which isn't calculated. Correlations that make electrons heavier are left out."], "structure": {"cell": {"a": 8.037, "b": 8.307, "c": 11.573}, "sites": [["Au", "8h", 0, 0.011, 0.2438], ["Au", "8i", 0.2375, 0.25, 0.0051], ["In", "4c", 0.25, 0.25, 0.25], ["Sn", "4a", 0, 0, 0], ["Bi", "4b", 0, 0, 0.5], ["Bi", "4d", 0.25, 0.25, 0.75]], "relaxed_in": "r²SCAN", "starting_structure": "a calculated one from the Alexandria database"}, "values": {"plasma_frequency_eV": 7.27, "rms_fermi_velocity_1e5_m_per_s": 10.5, "resistivity_times_mean_free_path_1e-16_ohm_m2": 10.4, "lowest_plasma_frequency_eV": 7.01, "highest_plasma_frequency_eV": 7.51, "resistivity_times_mean_free_path_along_best_axis_1e-16_ohm_m2": 9.72, "resistivity_times_mean_free_path_along_worst_axis_1e-16_ohm_m2": 10.9}, "ground_state": {"method": "r²SCAN", "program": "dft", "energy_above_hull_meV_per_atom": 55, "magnetic_order": "none"}, "notes_on_the_results": {"notes": ["The plasma frequency is 7.51 eV along a, 7.28 along c and 7.01 along b, with a root mean square of 7.27. On their own k-mesh, these sums have 0.44 states per eV and atom at the Fermi level.", "The resistivity times λ is 9.72 × 10⁻¹⁶ Ω m² along a, 10.5 along c and 10.9 along b, with a harmonic mean of 10.4."]}, "run_times": {"this_property": ["r²SCAN single point with band energies, 39 runs (16 atoms, 5×5×5 k-mesh): from 19 s (bands at 38 k-points) to 3.0 min (bands at 727 k-points) on 16 vCPUs, summing to 58 min.", "BoltzTraP2, band interpolation and Boltzmann transport, 5 runs (16 atoms): from 7 s (8 bands, 38 irreducible k-points) to 26 s (9 bands, 1,728 irreducible k-points) on 4 vCPUs (AMD EPYC), summing to 68 s.", "BoltzTraP2, band interpolation and Boltzmann transport, 2 runs (16 atoms, 9 bands): 77 s (4,913 irreducible k-points) and 16 min (13,824 irreducible k-points) on 32 vCPUs.", "Together these used 25 vCPU-hours."]}}